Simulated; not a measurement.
{"formula": "TaNb3Cr8", "space_group": "P3m1", "property": "relaxed structure and formation energy", "method": {"name": "r²SCAN", "program": "dft", "known_error": "On alloys and other crystals with few anions or none in our tests, it missed measured formation enthalpies by 0.05 eV per atom and volumes by 1.5% on average. Its competing phases and elements may have used any of our builds. Put on one zero, their energies agreed within 0.13 meV per atom in nine of ten, but about one magnetic run in fifty ended in another state."}, "notes": ["A learned potential took the relaxation's first steps, and DFT finished it. No distortion of lower symmetry was looked for, except any that an order of spins or orbitals brings, so the crystal may be unstable against one.", "The values with spin–orbit coupling rest on a further run, with no atom moved. All the others leave it out.", "The hull is built from a list of measured and predicted phases of these elements, in the same method. Most of those were relaxed by a learned potential and then loosely by DFT, which in a few left the potential's cell as it was.", "In our tests the cohesive energies of 22 transition metals missed by 0.4 eV per atom on average, and a compound carries its elements' errors in proportion.", "The states at the Fermi level are averaged over about 0.1 eV.", "A label such as Nb1 counts that element's sites, in the structure's order.", "The formation energy is relative to bcc Ta, bcc Nb and antiferromagnetic bcc Cr.", "Our list of phases has no other structure of this formula, so none was compared.", "r²SCAN puts the magnetic metals Cr, Fe and Co too low in energy beside many of their compounds, so one that has been made can seem unstable, most of all where that element is among its competing phases. In our tests, the formation energies of CoSb, Co₂P, Zr₂Co, HfCo₂, FeGe, FeSi and Cr₃Si lay about 0.1 to 0.2 eV per atom above measured ones, but those of Pt's alloys with Cr or Fe (CrPt₃, FePt, FePt₃ and Fe₃Pt) lay about as far below."], "structure": {"cell": {"a": 4.879, "c": 8.014}, "sites": [["Ta", "1a", 0, 0, 0], ["Nb", "1a", 0, 0, 0.3805], ["Nb", "1b", "1/3", "2/3", 0.4995], ["Nb", "1b", "1/3", "2/3", 0.8811], ["Cr", "1c", "2/3", "1/3", 0.4408], ["Cr", "1c", "2/3", "1/3", 0.9401], ["Cr", "3d", 0.4972, 0.5028, 0.1899], ["Cr", "3d", 0.8363, 0.1637, 0.6908]], "relaxed_in": "r²SCAN", "before_relaxation": {"source": "a calculated one from the Alexandria database", "space_group": "P3m1", "cell": {"a": 4.904, "c": 8.07}, "sites": [["Ta", "1a", 0, 0, 0], ["Nb", "1a", 0, 0, 0.3804], ["Nb", "1b", "1/3", "2/3", 0.4995], ["Nb", "1b", "1/3", "2/3", 0.881], ["Cr", "1c", "2/3", "1/3", 0.441], ["Cr", "1c", "2/3", "1/3", 0.94], ["Cr", "3d", 0.4972, 0.5028, 0.1899], ["Cr", "3d", 0.8363, 0.1637, 0.6909]]}}, "values": {"formation_energy_eV_per_atom": 0.144, "energy_above_hull_meV_per_atom": 145, "cohesive_energy_eV_per_atom": 4.45, "band_gap_eV": 0.0, "states_at_fermi_level_per_eV_per_atom": 0.86, "unenhanced_sommerfeld_coefficient_mJ_per_K2_per_mol_of_atoms": 2.04, "density_g_per_cm3": 8.8, "volume_Å3_per_atom": 13.77, "magnetic_order": "none", "formation_energy_with_spin_orbit_eV_per_atom": 0.141, "band_gap_with_spin_orbit_eV": 0.0, "states_at_fermi_level_with_spin_orbit_per_eV_per_atom": 0.88, "dimensions_of_bonding": 3, "is_polar": true, "nearest_neighbours_Å": {"Cr–Cr": 2.4, "Nb–Cr": 2.84, "Ta–Cr": 2.84}, "neighbours": {"Ta": "12 Cr (3 at 2.84, 3 at 2.86 and 6 at 2.88 Å) and 4 Nb (3 at 2.97 and 1 at 3.05 Å)", "Nb1": "12 Cr (3 at 2.85, 3 at 2.86 and 6 at 2.88 Å), 3 Nb at 2.97 Å and 1 Ta at 3.05 Å", "Nb2": "12 Cr (3 at 2.84, 3 at 2.86 and 6 at 2.88 Å) and 4 Nb (3 at 2.97 and 1 at 3.06 Å)", "Nb3": "12 Cr (3 at 2.84, 3 at 2.86 and 6 at 2.88 Å), 3 Ta at 2.97 Å and 1 Nb at 3.06 Å", "Cr1": "6 Cr (3 at 2.46 and 3 at 2.47 Å) and 6 Nb at 2.86 Å [icosahedron]", "Cr2": "6 Cr at 2.46 Å, 3 Nb at 2.86 Å and 3 Ta at 2.86 Å [icosahedron]", "Cr3": "6 Cr at 2.40 to 2.48 Å, 4 Nb (2 at 2.84 and 2 at 2.88 Å) and 2 Ta at 2.88 Å [icosahedron]", "Cr4": "6 Cr (2 at 2.40, 2 at 2.46 and 2 at 2.48 Å), 1 Ta at 2.84 Å and 5 Nb (1 at 2.85 and 4 at 2.88 Å) [icosahedron]"}, "lowest_mixture_of_other_formulas": [{"formula": "Cr", "share_of_atoms": 0.667}, {"formula": "Ta3Nb13", "space_group": "Amm2", "share_of_atoms": 0.235, "formation_energy_eV_per_atom": -0.003, "structure_is_from": "Alexandria"}, {"formula": "Ta2Nb3", "space_group": "C2/m", "share_of_atoms": 0.098, "formation_energy_eV_per_atom": -0.005, "structure_is_by_analogy": true}], "energy_above_that_mixture_meV_per_atom": 145}, "notes_on_the_results": {"notes": ["No lower state came from starting with parallel or opposed spins."]}, "run_times": {"relaxation_and_ground_state": ["The learned potential PET-OMat, first guess at the structure, which DFT may not use (12 atoms): 12 s on 4 vCPUs (Intel Xeon).", "r²SCAN single point, 19 runs (12 atoms): from 12 s (243 k-points, light settings) to 50 s (243 k-points, spin-polarised, light settings) on 4 vCPUs, summing to 10 min.", "r²SCAN single point, 10 runs (spin-polarised): from 21 s (24 atoms, 144 k-points, light settings) to 2.1 min (24 atoms, 300 k-points) on 16 vCPUs, summing to 11 min.", "r²SCAN relaxation, 8 runs (12 atoms): from 10 s (288 k-points, 5 steps) to 2.2 min (243 k-points, spin-polarised, 11 steps) on 16 vCPUs (AMD EPYC), summing to 7.5 min.", "r²SCAN single point (12 atoms, 240 k-points, spin-polarised, light settings): 2.0 min on 16 vCPUs (AMD EPYC).", "r²SCAN single point with band energies (12 atoms, 320 k-points, bands at 161 k-points): 15 s on 16 vCPUs (AMD EPYC).", "r²SCAN single point with density of states (12 atoms, 144 k-points, 1,152-point k-mesh for the density of states): 10 s on 16 vCPUs (AMD EPYC).", "r²SCAN+SOC single point with density of states (12 atoms, 144 k-points, 1,152-point k-mesh for the density of states): 35 s on 16 vCPUs (AMD EPYC).", "Together these used 6.5 vCPU-hours."]}}